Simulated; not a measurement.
{"formula": "Ba4La2Cu6O13", "space_group": "Fmmm", "property": "vacancy", "of": {"defect": "La vacancy", "charge": 0}, "method": {"name": "r²SCAN supercell, relaxed in a fixed cell", "program": "dft", "known_error": "In 25 pure metals the vacancy's energy was 0.3 eV from the measured one on average and up to 1.1 eV off, and five vacancies other than O's in compounds with a gap were 0.2 to 1.1 eV too low; no alloy or metallic compound was checked, and of magnetic compounds only two oxides, whose O vacancies were 0.3 and 0.9 eV too high."}, "notes": ["It is in an antiferromagnetic supercell of 100 atoms that repeats every 11.1 Å.", "In the compound the chemical potential of La is at most its element's, and wherever it is lower, the vacancy costs less by as much.", "Only the neutral defect was calculated, though in a crystal with a gap a charged one may cost less.", "The remaining notes are on the crystal's structure and ground state.", "r²SCAN binds monovalent Cu in oxides too weakly against divalent Cu and the metal, by about 0.1 eV for each Cu atom in our test against measurement. So it makes Cu₂O unstable against CuO and Cu, though the real one is stable.", "r²SCAN can choose the wrong magnetic order, or give one to a crystal that really has none."], "caution": "Some of these results are doubtful; see the notes after them.", "values": {"formation_energy_with_its_atom_put_in_its_element_eV": 11.29, "the_same_with_no_atom_moved_eV": 13.18, "element_as": "double hcp La (space group P6_3/mmc)", "change_of_net_moment_muB": null}, "structure": {"cell": {"a": 7.784, "b": 7.907, "c": 23.762}, "sites": [["Ba", "16n", 0.2431, 0, 0.0936], ["La", "8d", 0.25, 0, 0.25], ["Cu", "8h", 0, 0.2375, 0], ["Cu", "16m", 0, 0.2484, 0.3249], ["O", "4a", 0, 0, 0], ["O", "8i", 0, 0, 0.182], ["O", "8i", 0, 0, 0.3156], ["O", "16j", 0.25, 0.25, 0.1834], ["O", "16m", 0, 0.229, 0.4248]], "relaxed_in": "r²SCAN", "starting_structure": "a calculated one from the Materials Project"}, "ground_state": {"method": "r²SCAN", "program": "dft", "energy_above_hull_meV_per_atom": 2, "magnetic_order": "antiferromagnetic"}, "notes_on_the_results": {"notes": ["Relaxing moves the nearest atoms: 8 O by 0.21 Å outwards on average.", "It has a net moment of 0.52 μB. This cell's electrons don't divide between the spins in whole numbers, as a lone defect's would, so its moment is unsure. The crystal's gap in r²SCAN is 0.35 eV, and the vacancy leaves 3.0 holes in the valence band or near it. Electrons or holes crowd the band of so small a cell, and an estimate of that, 0.09 eV, has been taken off the energy.", "Many real oxides, nitrides and halides trap a hole on one or two anions beside a cation's vacancy, and a functional without exact exchange tends to spread it. So such a vacancy's empty levels may lie much deeper in the gap, and nothing here shows that it is a shallow acceptor.", "A learned potential (PET-OMat) gave DFT its first guess, and found no other low minimum by pushing the atoms around this vacancy. Seven further starting structures for DFT had a new bond between two of the vacancy's anions, or one anion moved into the empty site. Those gave no clearly lower form. Also relaxed: the same site from a starting structure with bonded anions, 1.68 eV higher (its largest move is O's 1.31 Å and its shortest new contact is O–O at 1.47 Å); the same site from a starting structure with bonded anions, 1.95 eV higher (its largest move is O's 1.27 Å and its shortest new contact is O–O at 1.48 Å); the same site from a starting structure with bonded anions, 2.02 eV higher (its largest move is O's 0.86 Å and its shortest new contact is O–O at 1.52 Å).", "The remaining notes are on the crystal's structure and ground state.", "Without a U, the gap in r²SCAN of a compound with moments on an open d shell can be several times too narrow."]}, "run_times": {"this_property": ["The learned potential PET-OMat, relaxations of a supercell with a vacancy (99 atoms, 1 defect position): 66 s on 16 vCPUs (AMD EPYC).", "r²SCAN relaxation in a fixed cell, 9 runs (8 k-points, spin-polarised): from 2.9 min (100 atoms, 5 steps) to 12 min (99 atoms, 19 steps) on 16 vCPUs (AMD EPYC), summing to 54 min.", "r²SCAN single point, 19 runs (spin-polarised): from 1.8 min (25 atoms, 144 k-points) to 9.9 min (99 atoms, 36 k-points) on 16 vCPUs (AMD EPYC), summing to 55 min.", "r²SCAN single point (25 atoms, 32 k-points, spin-polarised): 87 s on 4 vCPUs (AMD EPYC).", "Together these used 29 vCPU-hours.", "Its runs, timed or not, include those on the perfect crystal, but not any shared ones behind its element's energy."]}}